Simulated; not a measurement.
{"formula": "CuWO4", "space_group": "P-1", "property": "relaxed structure and formation energy", "method": {"name": "r²SCAN", "program": "dft", "known_error": "On oxides and halides in our tests, it missed measured formation enthalpies by 0.07 eV per atom and volumes by 1% on average. Its competing phases and elements may have used one too. Put on one zero, their energies agreed within 0.13 meV per atom in nine of ten, but about one magnetic run in fifty ended in another state."}, "notes": ["A learned potential took the relaxation's first steps, and DFT finished it. No distortion of lower symmetry was looked for, except any that an order of spins or orbitals brings, so the crystal may be unstable against one.", "The values with spin–orbit coupling rest on a further run, with no atom moved and the spins started along c. All the others leave it out.", "The hull is built from a list of measured and predicted phases of these elements, in the same method. Most of those were relaxed by a learned potential and then loosely by DFT, which in a few left the potential's cell as it was.", "In our tests the cohesive energies of 22 transition metals missed by 0.4 eV per atom on average, and a compound carries its elements' errors in proportion.", "A label such as O1 counts that element's sites, in the structure's order.", "A crystal with this formula and space group has been made, but this one began from another, predicted structure, and needn't have the same arrangement of atoms.", "The formation energy is relative to fcc Cu, bcc W and O₂ molecules.", "Its gap is called direct or indirect in the zone of the magnetic cell, which is twice as large as the crystal's primitive cell and folds its bands.", "r²SCAN can choose the wrong magnetic order, or give one to a crystal that really has none."], "caution": "Some of these results are doubtful; see the notes after them.", "values": {"formation_energy_eV_per_atom": -1.753, "energy_above_hull_meV_per_atom": 46, "cohesive_energy_eV_per_atom": 5.62, "band_gap_eV": 1.48, "gap_is_direct": false, "least_direct_gap_eV": 1.58, "density_g_per_cm3": 7.09, "volume_Å3_per_atom": 12.15, "magnetic_order": "antiferromagnetic", "kind_of_order_is_decided_in_this_method": true, "net_moment_μB_per_formula_unit": 0.0, "formation_energy_with_spin_orbit_eV_per_atom": -1.744, "band_gap_with_spin_orbit_eV": 1.47, "dimensions_of_bonding": 3, "is_polar": false, "nearest_neighbours_Å": {"W–O": 1.74, "Cu–O": 1.91}, "neighbours": {"Cu": "6 O (4 at 1.91 to 1.96, 1 at 2.37 and 1 at 2.79 Å) and 1 Cu at 2.82 Å [1 more O at 3.09 Å]", "W": "6 O (5 at 1.74 to 2.07 and 1 at 2.41 Å) [WO₆ octahedron, uneven bonds, angles 71 to 106°]", "O1": "2 W at 1.83 and 2.41 Å and 1 Cu at 1.95 Å", "O2": "1 W at 1.82 Å and 2 Cu at 1.96 and 2.37 Å", "O3": "1 W at 1.74 Å and 1 Cu at 1.91 Å (W–O–Cu 151°)", "O4": "2 Cu at 1.94 and 2.79 Å and 2 W at 1.98 and 2.07 Å"}, "shortest_distances_of_other_pairs_Å": {"Cu–W": 2.99, "W–W": 3.3}, "lowest_mixture_of_other_formulas": [{"formula": "WO3", "space_group": "Pbcn", "share_of_atoms": 0.667, "formation_energy_eV_per_atom": -2.313, "structure_is_from": "the Materials Project"}, {"formula": "CuO", "space_group": "C2/c", "share_of_atoms": 0.333, "formation_energy_eV_per_atom": -0.771, "structure_is_from": "the Materials Project"}], "energy_above_that_mixture_meV_per_atom": 46}, "measured": ["Measured: band gap 2.25 eV.", "Measured: band gap 2.3 eV (triclinic, wolframite-related, 300 K, optical absorption).", "Measured: density 7.5 g/cm³ (298 K).", "Measured: formation enthalpy -1105 kJ/mol (298 K).", "Measured: formation enthalpy -1105 kJ/mol, or -1.9088 eV/atom (298 K).", "Measured: volume 11.02 Å³/atom (diffraction).", "Measured: volume 11.10 Å³/atom (diffraction)."], "structure": {"cell": {"a": 5.166, "b": 5.401, "c": 5.785, "alpha": 113.82, "beta": 91.98, "gamma": 97.29}, "sites": [["Cu", "2i", 0.2365, 0.0452, 0.1507], ["W", "2i", 0.2403, 0.4574, 0.8057], ["O", "2i", 0.086, 0.7248, 0.2054], ["O", "2i", 0.1637, 0.774, 0.7983], ["O", "2i", 0.3282, 0.2667, 0.5035], ["O", "2i", 0.3986, 0.3105, 0.0307]], "relaxed_in": "r²SCAN", "before_relaxation": {"source": "a calculated one from the Open Quantum Materials Database", "space_group": "P-1", "cell": {"a": 5.146, "b": 5.313, "c": 5.654, "alpha": 111.18, "beta": 93.24, "gamma": 96.38}, "sites": [["Cu", "2i", 0.2382, 0.0409, 0.1528], ["W", "2i", 0.2356, 0.4634, 0.8042], ["O", "2i", 0.0963, 0.7146, 0.2065], ["O", "2i", 0.1576, 0.7873, 0.7907], ["O", "2i", 0.326, 0.2694, 0.5032], ["O", "2i", 0.4041, 0.3047, 0.03]]}}, "notes_on_the_results": {"notes": ["Through its 6 O, Cu shares a face with 1 W, edges with 2 Cu, and corners with 6 W. Through its 6 O, W shares a face with 1 Cu, edges with 2 W, and corners with 6 Cu.", "Another structure of this formula, a measured one (COD 2101692) in space group P-1 too but with its atoms arranged differently, lies 41 meV per atom below the crystal. That structure has a formation energy of −1.794 eV per atom and 11.2 Å³ per atom, and is listed with 12 atoms in its primitive cell. On its own mesh of k-points, that structure's gap is 1.2 eV in r²SCAN (a full calculation may find another magnetic order, and a gap that differs by about 1 eV).", "Without a U, the gap in r²SCAN of a compound with moments on an open d shell can be several times too narrow."]}, "run_times": {"relaxation_and_ground_state": ["The learned potential PET-MAD, first guess at the structure, which DFT may not use (12 atoms): 13 s on 4 vCPUs (Intel Xeon).", "r²SCAN single point, 8 runs (12 atoms): from 7 s (75 k-points, light settings) to 19 s (75 k-points, spin-polarised, light settings) on 4 vCPUs (AMD EPYC), summing to 1.8 min.", "r²SCAN single point, 17 runs (spin-polarised): from 6 s (24 atoms, 36 k-points, light settings) to 24 s (24 atoms, 144 k-points) on 16 vCPUs, summing to 3.0 min.", "r²SCAN relaxation, 2 runs (spin-polarised): 21 s (12 atoms, 140 k-points, 9 steps) and 27 s (24 atoms, 144 k-points, 5 steps) on 16 vCPUs (AMD EPYC).", "r²SCAN single point with band energies, 4 runs (24 atoms, spin-polarised): from 9 s (24 k-points, bands at 14 k-points) to 42 s (144 k-points, bands at 142 k-points) on 16 vCPUs (AMD EPYC), summing to 97 s.", "r²SCAN+SOC single point with band energies (24 atoms, 24 k-points, bands at 14 k-points): 1.8 min on 16 vCPUs (AMD EPYC).", "Together these used 2.1 vCPU-hours."]}}